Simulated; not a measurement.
{"title": "A matched pair for the selective deposition of Ru: RuCp₂, with Hacac as the inhibitor, on TiN(100) and on SiO₂", "precursor": "RuCp₂ [bis(cyclopentadienyl)ruthenium]", "inhibitor": "Hacac [acetylacetone (enol)]", "co-reactant": "H₂ [hydrogen]", "series": ["Selective deposition: each precursor, after Hacac [acetylacetone (enol)], on two surfaces. The first is bare TiN(100), and the second is amorphous SiO₂ with 4.1 OH per nm²", "Selective deposition: RuCp₂ [bis(cyclopentadienyl)ruthenium], after each inhibitor, on two surfaces. The first is bare TiN(100), and the second is amorphous SiO₂ with 4.1 OH per nm²"], "method": "Plane-wave PAW DFT, on periodic slabs. Learned potentials quenched any glass and proposed the poses and paths, and r²SCAN+rVV10 refined the lowest, so it gives the structures, bond lengths and charges. The other functionals' energies are single points on those structures, with hybrids only where the slab has a gap. A lower pose or path may exist, and only a few sorts of first reaction were searched. On a layer those were up to three sorts at what is left of the surface, and one attack on the inhibitor.", "known_errors": "Such calculations failed our test of whether they predict a measured selectivity. A kinetic rule, which we fixed beforehand, turned their energies into a call of growth on one surface, on the other, or with no selectivity. It was right for 22 of 50 published cases (44%), where always saying “no selectivity” is right for 25. Of the 25 selective cases it got 6 and had 3 backwards, and it called 9 of the other 25 selective. Where all the functionals agreed it was right for 19 of 38. On 24 further cases it got 11, as does that same guess. This tests the slabs, the energies and that rule together, and says nothing of any one energy's accuracy. The simpler comparisons of rates that are given here weren't tested themselves, and neither they nor the methods' agreement should be read as a forecast of whether or where a film grows. Each surface is one small, ideal patch, which is taken to stay as it is. A rate is that of the most reactive site that was found, however scarce, so a face with few such sites can seem as reactive as one with many. Steps, grain boundaries, dirt, later reactions, the precursor's decomposition in the gas and the growth of nuclei are left out, so a ratio of first steps' rates isn't a film's selectivity. This method's transition states missed our check against measurements: r²SCAN+rVV10 put 18 of 19, mostly of small molecules on silicon and metals, lower against the gas than experiments do, and was off by 0.38 eV on average (76% of their mean size, or 3.7 decades in a rate at 250 °C), and rev-vdW-DF2 by 0.30 eV (59%). A second check judged r²SCAN+rVV10's mean errors by pass marks that we fixed beforehand. Its measurements are mostly of small molecules, and its desorptions mostly of weakly bound ones, near 200 K. The 55 free-energy barriers to desorption from metals were 22% off, mostly too high, which passes, but is no better than guessing one value for all (rev-vdW-DF2 was 30% off, mostly too low, and misses). Without Au and Ag r²SCAN+rVV10's error is 32%, which would miss. The 31 on bare oxides and graphite were 18% off, which passes (rev-vdW-DF2 was 29% off, and misses). The 20 prefactors of desorption were 1.5 decades off, mostly too high, which only just passes, but is no better than guessing one value for all. The 16 free-energy barriers to a first reaction on metals were 26% off, mostly too low, which misses (rev-vdW-DF2 was 26% off, mostly too low, and misses). The 14 free-energy barriers to a layer's decomposition on metals were 51% off, mostly too high, which misses, and is no better than guessing one value for all (rev-vdW-DF2 was 50% off, and misses). The worst was four times too high, in a perfect layer that left its fragments no free site, and 3 more layers gave no value. The 10 chances that a precursor reacts at a collision were 4.2 decades off, too high in 8, which misses, and is no better than guessing one value for all (rev-vdW-DF2 was 4.0 decades off, too high in 8, and misses). About half of those references are our estimates from the dose that saturates a face, whereas the calculation is for its best site. The 12 chances that H₂ or CH₄ reacts at a collision with a metal were 1.6 decades off, too high in 12, which passes (rev-vdW-DF2 was 1.0 decades off, too high in 10, and passes). The 43 full layers' densities were 27% off, which misses. On metals the outcome was right for 42 of 43 molecules that react on heating, and 18 of 27 that leave whole, which misses. Another 5 of its slowest cases hadn't ended. No rate was checked for a precursor of Mo, Ru or Hf, on a native oxide, or for any precursor on a layer. The SiO₂ slab isn't in its lowest form. The values here count from the slab as it was prepared, unless they say otherwise.", "definitions": "Energies are electronic ones, in eV, with no zero-point term. A binding energy, a top and a reaction energy count from the surface and the molecule apart, and are negative where they lie lower. A reaction's top is its highest saddle, or what stands in for one, and its products may lie higher still. Its barrier is that top above the whole molecule's bound state, as it's given. No barrier was searched between that state and the gas or a path's start, so the desorption barrier is taken as the binding's size. A reaction's values are those of the site where its path was followed, and its product may lie lower at another. A table of the fastest reaction's rates takes each method's own fastest at each temperature. But on a layer each reaction's way in from the gas was followed too, and gives the top where it's the harder step. A layer's loss counts from the intact layer, with any co-reactant apart. It's that of one of the better-held molecules, so a weaker one may go sooner, and the last ones later. A method that has no value for it is given r²SCAN+rVV10's in the fates. Those and the uptakes are a freshly dosed layer's, before any co-reactant. A star marks what is bound to the surface, and ·H a molecule or ligand that has taken up a hydrogen.", "rates": {"about": "Rates are by transition-state theory, from each named method's energies on r²SCAN+rVV10's structures, with a value for each temperature. The spread is the range of the methods' logarithms. rev-vdW-DF2 and optB88-vdW are close kin, so their agreement shows little. Gases are ideal, with their translation, rigid rotation, symmetry number and spin. Calculated vibrations are r²SCAN+rVV10's harmonic ones, of the whole molecule and of the surface's light atoms that it engages. A small imaginary one counts as real, and any under 50 cm⁻¹ is raised to that. Estimated vibrations come from a rule of ours, which turns a gas's rigid motions into soft vibrations and is fitted to calculated ones, so their prefactors are only typical ones. On 919 calculated states, most of them outside that fit, it misses the free energy's thermal part by 12% on average (about 13-fold in a rate at 280 °C), and by far more with bulky ligands, so it's shifted to match a like calculated state where there is one. For a bulky precursor that is bonded or reacting on an insulator's layer, that shift instead comes from fits of ours to how tightly its structure is held, made on about 4,000 calculated states. With each face left out in turn, they miss those states' thermal part by 5% on average (about threefold in a rate at 250 °C). They're less sure in the most crowded states, and at a top that is no saddle. On a conductor's layer the same fits are used, and are less sure, since they were made on insulators. They're corrected there by half of their mean miss on the clean face, for that precursor or else for others. Every site is taken to cover 0.2 nm², to match the calculated one, to ignore its neighbours and to trap each molecule that strikes it while it's empty. Desorption follows from that by detailed balance. “At once” marks a constant over kT/h, about 10¹³ s⁻¹, where this theory fails and no spread is given. A reaction's rate is how fast an unreacted site is converted for good, if that were its only reaction. A product can fall back until its by-product leaves, or until a further step uses it up, which is assumed to take a second. Only the time that a site spends unreacted is counted, so a rate can exceed that step's. A layer's group that leaves as a molecule counts as lost only once it's in the gas. An H atom that splits off an arriving molecule on a metal is assumed not to return. The rate includes the wait for a molecule, so it can't exceed the collisions, and methods that all reach that limit may still differ on the barrier. Tunnelling, other conformers and a weakly bound molecule's free gliding are left out, so the spread isn't the whole error. These are single steps on an ideal face, and not rates of growth.", "celsius": [150, 250, 350], "pressures_Pa": {"precursor": 10, "inhibitor": 100, "co-reactant": 100}}, "surfaces": {"TiN(100)": {"is": "bare TiN(100)", "work_function_eV": {"r²SCAN+rVV10": 2.79}}, "SiO₂": {"is": "amorphous SiO₂ with 4.1 OH per nm²", "note": "This is one patch of 1.5 nm² of one glass, whose sites differ from each other and from other patches'. It has strained small rings, and hollows about 5 Å deep.", "slab's_band_edges_from_the_vacuum_eV": {"r²SCAN+rVV10": {"highest_filled": -8.15, "lowest_empty": -1.93}, "HSE06-D3(BJ)": {"highest_filled": -9.09, "lowest_empty": -1.75}}}}, "inhibitor_on_the_clean_surfaces": {"TiN(100)": {"whole_molecule": {"shortest_distances_Å": {"its O to the face's Ti": 1.99, "its C to the face's Ti": 2.27}, "its_most_stretched_bond": "C–O, by 14%", "bader_charge_of_the_bound_molecule_e": -1.17, "binding_energy_eV": {"r²SCAN+rVV10": -2.19, "rev-vdW-DF2": -1.7, "optB88-vdW": -1.95, "spread": "0.49 eV (22%)"}, "vibrations": "calculated", "desorption": {"log10_prefactor_per_second_at_250_C": 19.9, "log10_rate_constant_per_second": {"r²SCAN+rVV10": [-0.6, 2.7], "rev-vdW-DF2": [0.3, 4.1, 6.6], "optB88-vdW": [-2.6, 1.8, 4.7]}}}, "fastest_reaction_by_r²SCAN+rVV10_at_250_C": {"equation": "Hacac → acac* + H*, by O–H scission, with the H going to the face's N", "doubts": ["Some of these results are doubtful; see the notes after them."], "sort": "scission of its O–H bond at the face's N", "lengths_at_its_top_Å": {"O–H, parting": 1.14, "H–N, forming": 1.37}, "bader_charge_of_the_gas's_atoms_at_its_end_e": -0.5, "vibrations": "calculated", "log10_prefactor_per_second_at_250_C": 14.4, "notes_on_the_results": {"doubts": ["By r²SCAN+rVV10 at 250 °C its H could return within a second, so its rate holds only if that H is carried off."]}}, "other_reactions": [{"equation": "Hacac → C₅H₇O₂* + H*, by C–H scission, with the H going to the face's N", "notes_on_the_results": {"doubts": ["At 250 °C its product mostly falls back."]}}]}, "SiO₂": {"whole_molecule": {"shortest_distances_Å": {"its O to the face's H": 1.67}, "bader_charge_of_the_bound_molecule_e": 0.05, "binding_energy_eV": {"r²SCAN+rVV10": -1.15, "rev-vdW-DF2": -1.07, "optB88-vdW": -1.32, "HSE06-D3(BJ)": -1.18, "ωB97M-V": -1.15, "spread": "0.25 eV (22%)"}, "vibrations": "calculated", "desorption": {"log10_prefactor_per_second_at_250_C": 18.1, "log10_rate_constant_per_second": {"r²SCAN+rVV10": [5.5, 7.9, 9.5], "rev-vdW-DF2": [6.5, 8.7, 10.2], "optB88-vdW": [3.5, 6.3, 8.2], "HSE06-D3(BJ)": [7.6, 9.3], "ωB97M-V": [5.5, 7.9, 9.6]}}}, "fastest_reaction_by_r²SCAN+rVV10_at_250_C": {"equation": "OH* + Hacac → acac* + H₂O", "doubts": ["Some of these results are doubtful; see the notes after them."], "sort": "condensation of its O–H with the face's O–H group", "lengths_at_its_top_Å": {"O–H, parting": 1.37, "Si–O, parting": 1.82, "H–O, forming": 1.07, "Si–O, forming": 1.77}, "desorption_barrier_of_the_by_product_eV": {"r²SCAN+rVV10": 0.53, "rev-vdW-DF2": 0.36, "optB88-vdW": 0.45, "HSE06-D3(BJ)": 0.33, "ωB97M-V": 0.49, "spread": "0.20 eV (38%)"}, "vibrations": "calculated", "log10_prefactor_per_second_at_250_C": 11.8, "notes_on_the_results": {"doubts": ["A stretch of its way has no located saddle, and a higher one may lie there."]}}, "other_reactions": [{"equation": "Hacac → acac* + H*, by O–H scission, opening one of the face's Si–O bonds", "notes_on_the_results": {"doubts": ["At 250 °C its product mostly falls back."]}}]}}, "inhibitor_layers": {"TiN(100)": {"form": "a layer of C₅H₇O₂ from Hacac, held by O–Ti bonds (Hacac → C₅H₇O₂* + ½ H₂)", "doubts": ["Some of these results are doubtful; see the notes after them."], "molecules_in_the_cell": 6, "molecules_per_nm2": 3.4, "height_Å": 5.0, "bonds_to_the_face": {"O–Ti": {"for_each_molecule": 2.0, "mean_Å": 1.98}}, "share_of_the_face_hidden_from_above": 0.95, "widest_opening_from_above_Å": 0.7, "widest_opening_with_one_missing_Å": 2.2, "energy_of_adding_the_first_eV": {"r²SCAN+rVV10": -2.22, "rev-vdW-DF2": -1.87, "optB88-vdW": -2.12, "spread": "0.35 eV (16%)"}, "loss_by_H₂": {"equation": "C₅H₇O₂* + H₂ → Hacac + H*", "note": "In r²SCAN+rVV10 its top is crossed far faster than this, and the rate is set by the escape of what leaves.", "reaction_energy_with_the_by_product_adsorbed_eV": {"r²SCAN+rVV10": 0.97, "rev-vdW-DF2": 1.17, "optB88-vdW": 1.17, "spread": "0.20 eV (21%)"}, "reaction_energy_with_the_by_product_in_the_gas_eV": {"r²SCAN+rVV10": 2.23, "rev-vdW-DF2": 1.91, "optB88-vdW": 2.25, "spread": "0.34 eV (15%)"}, "vibrations": "calculated", "log10_rate_per_molecule_per_second": {"r²SCAN+rVV10": [-16.7, -11.6, -8.1], "rev-vdW-DF2": [-12.9, -9.2, -7.2], "optB88-vdW": [-16.9, -11.8, -8.3], "spread": [4.0, 2.6, 1.1]}}, "notes_on_the_results": {"doubts": ["The program warned of the cell with 3 molecules (density in vacuum).", "The program warned of the cell with 4 molecules (density in vacuum).", "The program warned of the cell with 5 molecules (density in vacuum).", "The program warned of the cell with 7 molecules (density in vacuum).", "The program warned of the layer with a hole (density in vacuum)."]}}, "SiO₂": {"doubts": ["Some of these results are doubtful; see the notes after them."], "molecules_in_the_cell": 1, "molecules_per_nm2": 0.7, "height_Å": 4.3, "bonds_to_the_face": {"O–Si": {"for_each_molecule": 2.0, "mean_Å": 1.82}}, "hydrogen_bonds": {"the face's O–H to its O": {"for_each_molecule": 1.0, "mean_Å": 1.97}}, "share_of_the_face_hidden_from_above": 0.24, "widest_opening_from_above_Å": 8.0, "face's_protons_left_in_the_cell": {"O–H": 7}, "energy_of_adding_the_first_eV": {"r²SCAN+rVV10": -1.19, "rev-vdW-DF2": -1.0, "optB88-vdW": -1.19, "HSE06-D3(BJ)": -1.16, "ωB97M-V": -1.25, "spread": "0.25 eV (21%)"}, "notes_on_the_results": {"doubts": ["By r²SCAN+rVV10 this form wouldn't be taken up in 100 s at 100 Pa and then stay for a second, between 100 and 300 °C, so the layer may not form.", "The layer that we call full hides 24% of the face, not counting the face's own groups, and has an opening 8.0 Å wide. One more molecule can be added, and only our criterion on its energy stops the layer there."]}}}, "precursor_on_a_full_layer": {"TiN(100)": {"cell": "1.78 nm², with 244 atoms in the slab and its layer, 2×2 k-points and a cutoff of 540 eV", "not_searched": ["The clean face's reaction RuCp₂ → Ru(C₅H₅)* + C₅H₅* wasn't searched here."], "whole_molecule": {"shortest_distances_Å": {"its H to an inhibitor's H": 2.2}, "height_of_its_Ru_above_the_undisturbed_layer's_highest_heavy_atom_Å": 3.4, "bader_charge_of_the_bound_molecule_e": 0.0, "binding_energy_eV": {"r²SCAN+rVV10": -0.58, "rev-vdW-DF2": -0.51, "optB88-vdW": -0.72, "spread": "0.21 eV (36%)"}, "vibrations": "estimated", "desorption": {"log10_prefactor_per_second_at_250_C": 16.3, "log10_rate_constant_per_second": {"r²SCAN+rVV10": [10.7, 11.8, 12.5], "rev-vdW-DF2": [11.6, 12.5, 13.1], "optB88-vdW": [9.1, 10.5, 11.4], "spread": [2.5, 2.0, 1.7]}}}}, "SiO₂": "It wasn't calculated, since this layer isn't shown to stay at any of these temperatures, by any of the methods."}, "precursor_on_a_layer_with_one_molecule_missing": {"TiN(100)": {"cell": "1.78 nm², with 230 atoms in the slab and its layer, 2×2 k-points and a cutoff of 540 eV", "not_searched": ["The clean face's reaction RuCp₂ → Ru(C₅H₅)* + C₅H₅* wasn't searched here.", "The products of scission of one of its C–H bonds on the face's metal atoms didn't keep their bonds as DFT relaxed them."], "whole_molecule": {"shortest_distances_Å": {"its Ru to an inhibitor's H": 2.97}, "height_of_its_Ru_above_the_undisturbed_layer's_highest_heavy_atom_Å": 2.9, "bader_charge_of_the_bound_molecule_e": 0.01, "binding_energy_eV": {"r²SCAN+rVV10": -0.56, "rev-vdW-DF2": -0.48, "optB88-vdW": -0.68, "spread": "0.20 eV (36%)"}, "vibrations": "estimated", "desorption": {"log10_prefactor_per_second_at_250_C": 16.3, "log10_rate_constant_per_second": {"r²SCAN+rVV10": [10.9, 12.0, 12.7], "rev-vdW-DF2": [11.9, 12.8, "at once"], "optB88-vdW": [9.5, 10.8, 11.7], "spread": [2.4, 2.0, null]}}}, "fastest_reaction_by_r²SCAN+rVV10_at_250_C": {"equation": "RuCp₂ → C₁₀H₉Ru* + H*, by C–H scission, with the H going to the face's N", "doubts": ["Some of these results are doubtful; see the notes after them."], "sort": "scission of one of its C–H bonds at the face's N", "lengths_at_its_top_Å": {"C–H, parting": 1.67, "H–N, forming": 1.27}, "reaction_energy_eV": {"r²SCAN+rVV10": 1.25, "rev-vdW-DF2": 1.67, "optB88-vdW": 1.38, "spread": "0.42 eV (34%)"}, "vibrations": "estimated", "log10_prefactor_per_second_at_250_C": 11.0, "notes_on_the_results": {"doubts": ["By r²SCAN+rVV10 at 250 °C its product mostly falls back, so its rate rests on the assumed further step, and would be higher if that is quicker."]}}}, "SiO₂": "It wasn't calculated, since this layer isn't shown to stay at any of these temperatures, by any of the methods."}, "comparison": {"about": "These are calculated steps on ideal slabs, and no forecast of whether or where a film grows, even where the methods agree. A rule that we built on such steps called 22 of 50 published cases of selective deposition rightly (44%), where always saying “no selectivity” gets 25. What follows comes from the same states as the rates above. The precursor's uptake is how often an empty site gains it for at least a second. Where the bound molecule stays that long, every collision is assumed to count, less any that a calculated saddle before that state turns back. Otherwise it's the collisions times the chance of its likeliest reaction that leaves its central atom there. It has a range where a product can fall back or carry that atom off, or where the whole molecule, if it ignored its neighbours, would fill most sites but leaves within a second, as the further step that uses that state up takes a second or no time. Where r²SCAN+rVV10 has a by-product leave within that second, its calculated exit is the further step, and gives no range. By our own criterion the inhibitor stays where a lone molecule takes the layer's form within 100 s at 100 Pa, and then can't return to the gas within a second. A form that loses an H to a metal, or an acidic one to a bare metallic nitride's N or a metal's adsorbed O (whose hop to the metal is assumed), stays instead unless it's over 0.2 eV uphill in free energy, with that H adsorbed or gone as H₂ at 0.1 Pa, and always where we lack the H's energy. The layer is then taken to be complete, unless heat removes one of its molecules, or takes one over the top of a scission on a metal (other than a β hydrogen's), within a second, which may only thin it, and the precursor then has no rate. Nor has it where a form that wouldn't last crosses such a top, or loses one of two fragments other than H, sooner than it returns to the gas. Otherwise, where no form stays the surface is taken to be clean, though a few molecules may still break there, and where only another form does, whose layer wasn't calculated, the precursor has no rate. A layer is full by our own cut-off on what a further molecule gains, and a missing molecule's site is as it was before the inhibitor came. Further bonds, cross-links and reactions of a molecule's leftover ligands are left out, and only a few sorts of loss were searched. A form that has given off a by-product is assumed not to return, though on a hydroxylated oxide it might, by taking a neighbouring OH's proton.", "the_inhibitor's_fate": {"TiN(100)": {"note": "These leave out its decomposition, which has no calculated rate.", "r²SCAN+rVV10": ["stays unless it decomposes", "stays unless it decomposes", "stays unless it decomposes"], "rev-vdW-DF2": ["stays unless it decomposes", "stays unless it decomposes", "stays unless it decomposes"], "optB88-vdW": ["stays unless it decomposes", "stays unless it decomposes", "stays unless it decomposes"]}, "SiO₂": {"r²SCAN+rVV10": ["reacts too slowly to stay", "doesn't stay", "doesn't stay"], "rev-vdW-DF2": ["reacts too slowly to stay", "doesn't stay", "doesn't stay"], "optB88-vdW": ["reacts too slowly to stay", "doesn't stay", "doesn't stay"], "HSE06-D3(BJ)": ["reacts too slowly to stay", "doesn't stay", "doesn't stay"], "ωB97M-V": ["reacts too slowly to stay", "reacts too slowly to stay", "doesn't stay"]}}, "log10_of_the_precursor's_uptake_on_TiN(100)_over_that_on_SiO₂": {"without the inhibitor": {"r²SCAN+rVV10": ["0.6 to 11.5", "4.5 to 9.3", "3.1 to 7.2"], "rev-vdW-DF2": ["0.2 to 9.5", "3.5 to 7.5", "2.3 to 5.7"], "optB88-vdW": ["-2.6 to 6.6", "2.0 to 5.6", "1.1 to 4.1"], "spread": [3.7]}}, "at_250_C": {"the inhibitor": "By r²SCAN+rVV10, on TiN(100) the inhibitor stays unless it decomposes, and on SiO₂ it doesn't stay. On TiN(100) the layer's form lasts only if the H that it loses is carried off. On TiN(100) no rate is given for the layer's loss by heat. On SiO₂ the inhibitor would react in about 10^3.6 s, so a longer dose or a slightly lower barrier would leave some of it.", "without the inhibitor": "By r²SCAN+rVV10, on TiN(100) the precursor is taken up by reacting (RuCp₂ → C₁₀H₉Ru* + H*, by C–H scission, on the face's metal atoms), at about 10^-6 s⁻¹, or at about 10^-1 s⁻¹ if the product of another path (RuCp₂ → C₁₀H₉Ru* + H*, by C–H scission, with the H going to the face's N), which can fall back, is used up at once. On TiN(100) that holds only if the H that it loses doesn't return. On SiO₂ the precursor is taken up by reacting (O–H* + RuCp₂ → O–Ru(C₅H₅)* + CpH), at under 10^-10 s⁻¹. Its calculated uptake is at least tenfold faster on TiN(100) by all 3 methods."}}, "run_times": {"about": "Measured hours of all the calculations that this pair draws on, most of which other records share. A card is a GPU.", "programs": ["dft", "dft", "PET-MAD-S 1.6.0", "dft-python", "simple-dftd3 1.7"], "r²SCAN+rVV10": {"core_hours": 1728.35, "card_hours": 0.26}, "rev-vdW-DF2": {"core_hours": 150.42}, "optB88-vdW": {"core_hours": 164.7}, "HSE06-D3(BJ)": {"core_hours": 0.21, "card_hours": 0.1}, "ωB97M-V": {"core_hours": 0.54, "card_hours": 0.22}, "searches, and other runs": {"core_hours": 726.1, "card_hours": 0.27}}}